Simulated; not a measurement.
{"formula": "Co(VO)2(PO4)2·4H2O", "space_group": "P-1", "property": "lattice thermal conductivity", "of": {"temperature_K": 300}, "method": {"name": "the phonons' Boltzmann equation with three-phonon, four-phonon and isotope scattering but none by spins, and wave-like tunnelling between branches, on forces from r²SCAN+U", "program": "The DFT code, and phono3py 4.13, with our own scripts for the force constants, the four-phonon rates and the isotopes' scattering", "known_error": "In our test of r²SCAN near 300 K on 44 crystals that are bonded in three dimensions, it lay typically 13% above single crystals' measured values and 50% above polycrystals', and one in ten was off by a factor of 2. None of those was a metal or a magnet, or held hydrogen. Our first tests had four-phonon rates from the quartic constants alone. With this record's method, on r²SCAN's or r²SCAN+rVV10's forces from the DFT code, 68 crystals' conductivities near 300 K lay a median of 12% above their measured values, and missed them by a factor of 1.3 on average. Most of those have no molecular ion."}, "notes": ["The conductivity is a mean over directions, for the perfect lattice as it is at 0 K, whether or not that survives to this temperature.", "The force constants were fitted to the forces in 70 randomly displaced supercells, with Born charges found by perturbation theory with PBEsol+U, on the crystal as relaxed in that, with a U of 3.32 eV on Co and 2.4 eV on V.", "The forces are those of the antiferromagnetic state that was calculated, at 0 K. Heat that the spins carry is left out, and so is their scattering of phonons. That scattering would lower the lattice's part, above all where the spins are disordered. In our test at 300 K, MnF₂, MnO and MnTe, and NiO and Fe₂O₃ with a U, came out at 0.7 to 1.4 times their measured conductivities, but Cr₂O₃ at 3.4 times.", "The strongest bonds set the cubic forces' share, which says little of a loosely held atom.", "The carriers' medians are weighted by the heat that each mode carries, and that of the free path needn't be the product of the other two. These medians follow whichever modes still carry the heat, so more scattering can raise them.", "Branches are counted from the lowest at each wavevector.", "The phonons' mesh has 245 wavevectors, and a listed mode's share of the heat is that of all its equivalent wavevectors together. The modes nearest Γ also stand for the longer waves that the mesh misses, so their shares, and those of the lowest frequencies, depend on the mesh.", "Tunnelling between branches is in the conductivity, and is left out of the shares of the heat and of the medians.", "Hydrogen's zero-point motion is large, and its effect on the force constants is left out. In our test, r²SCAN gave LiH 1.5 times its measured conductivity, and NaH 3 times a pressed pellet's.", "An element's sites are numbered in the order in which the structure lists them.", "The heat capacity and the diffusivity too are the vibrations' alone.", "Wavevectors q are in the reciprocal axes of the conventional cell.", "The remaining notes are on the crystal's structure and ground state.", "The crystal's structure is within 0.1 Å of space group I4/m.", "In our tests on oxides, the gap in r²SCAN with a U missed measured ones by 0.5 eV on average, and was about as often too wide as too narrow.", "r²SCAN+U can choose the wrong magnetic order, or give one to a crystal that really has none.", "With a U, an order of the d orbitals can distort a crystal far more than it really does."], "caution": "Some of these results are doubtful; see the notes after them.", "values": {"conductivity_W_per_m_K": 3.9, "conductivity_by_axis_W_per_m_K": {"a": 4.2, "b": 4.1, "c": 3.5}, "principal_conductivities_W_per_m_K": [3.4, 4.0, 4.2], "isotopically_pure_conductivity_W_per_m_K": 3.9, "conductivity_in_100_nm_grains_W_per_m_K": 3.2, "conductivity_by_axis_within_one_100_nm_grain_W_per_m_K": {"a": 3.5, "b": 3.4, "c": 2.9}, "frequency_below_which_heat_is_carried_in_100_nm_grains_cm-1": {"50%": 107, "90%": 335}, "percent_of_heat_by_the_lowest_three_branches_in_100_nm_grains": 45, "lattice_thermal_diffusivity_mm2_per_s": 1.6, "isochoric_heat_capacity_MJ_per_m3_K": 2.41, "heat_carriers": {"median_free_path_nm": 8.5, "median_speed_km_per_s": 2.8, "median_lifetime_ps": 3.6, "percent_of_heat_capacity_that_carries_half_the_heat": 2.0}, "frequency_below_which_heat_is_carried_cm-1": {"50%": 79, "90%": 328}, "percent_of_heat_by_frequency_cm-1": {"0 to 50": 30, "50 to 100": 28, "100 to 150": 14, "150 to 200": 8, "200 to 250": 3, "250 to 300": 5, "300 to 350": 7, "350 to 400": 1, "400 to 450": 2, "over 450": 3}, "percent_of_heat_by_branch": {"1": 22, "2": 19, "3": 14, "4": 3, "5": 3, "6": 3, "7 to 81": 36}, "modes_that_carry_the_most_heat": [{"branch": 2, "at": "q = (0, 1/7, 0)", "equivalent_wavevectors": 2, "frequency_cm-1": 29, "speed_km_per_s": 3.4, "lifetime_ps": 45, "percent_of_heat": 3.4}, {"branch": 2, "at": "q = (1/7, 0, 0)", "equivalent_wavevectors": 2, "frequency_cm-1": 28, "speed_km_per_s": 3.3, "lifetime_ps": 46, "percent_of_heat": 3.2}, {"branch": 1, "at": "q = (0, 1/7, −1/5)", "equivalent_wavevectors": 2, "frequency_cm-1": 31, "speed_km_per_s": 3.2, "lifetime_ps": 31, "percent_of_heat": 2.3}, {"branch": 1, "at": "q = (1/7, 0, −1/5)", "equivalent_wavevectors": 2, "frequency_cm-1": 31, "speed_km_per_s": 3.2, "lifetime_ps": 30, "percent_of_heat": 2.3}, {"branch": 1, "at": "q = (1/7, 0, 0)", "equivalent_wavevectors": 2, "frequency_cm-1": 27, "speed_km_per_s": 3.9, "lifetime_ps": 22, "percent_of_heat": 2.2}, {"branch": 1, "at": "q = (0, 1/7, 0)", "equivalent_wavevectors": 2, "frequency_cm-1": 26, "speed_km_per_s": 4.4, "lifetime_ps": 16, "percent_of_heat": 2.1}, {"branch": 3, "at": "q = (1/7, 0, 0)", "equivalent_wavevectors": 2, "frequency_cm-1": 52, "speed_km_per_s": 4.6, "lifetime_ps": 12, "percent_of_heat": 1.6}, {"branch": 3, "at": "q = (0, 0, 1/5)", "equivalent_wavevectors": 2, "frequency_cm-1": 64, "speed_km_per_s": 5.9, "lifetime_ps": 5.9, "percent_of_heat": 1.4}], "heat_capacity_weighted_anharmonic_linewidth_percent_of_frequency": 3.3, "that_linewidth_without_four_phonon_scattering_percent": 2.0, "cubic_forces_at_classical_thermal_displacements_percent_of_harmonic": 16, "four_phonon_percent_of_heat_carrying_phonons_scattering": 13, "tunnelling_percent_of_conductivity": 13}, "structure": {"cell": {"a": 6.252, "b": 6.252, "c": 7.977, "alpha": 112.9, "beta": 112.57, "gamma": 90.01}, "sites": [["Co", "1a", 0, 0, 0], ["V", "2i", 0.2756, 0.2764, 0.5533], ["H", "2i", 0.1179, 0.3042, 0.885], ["H", "2i", 0.2428, 0.4178, 0.1232], ["H", "2i", 0.2983, 0.7601, 0.8815], ["H", "2i", 0.4193, 0.8827, 0.1199], ["P", "2i", 0.2501, 0.7498, 0.5001], ["O", "2i", 0.0137, 0.2968, 0.6372], ["O", "2i", 0.1581, 0.1575, 0.3138], ["O", "2i", 0.1917, 0.2702, 0.002], ["O", "2i", 0.2698, 0.8097, 0.0023], ["O", "2i", 0.2952, 0.6211, 0.6372], ["O", "2i", 0.3387, 0.0147, 0.6367], ["O", "2i", 0.3806, 0.6598, 0.3637]], "relaxed_in": "r²SCAN+U (U = 2.3 eV on Co and 1 eV on V)", "starting_structure": "a measured one from the Crystallography Open Database"}, "ground_state": {"method": "r²SCAN+U", "program": "dft", "energy_above_hull_meV_per_atom": 0, "magnetic_order": "antiferromagnetic", "kind_of_order_is_decided_in_this_method": false}, "notes_on_the_results": {"notes": ["Those differ slightly, which adds to the error of any difference between the runs, and can by itself fail a check.", "The isotopes' scattering is by Tamura's formula, with each atom's density of modes from our own sum over 12,345 wavevectors, in place of phono3py's widths.", "The four-phonon rates are our own sum of the golden rule. Beside the quartic constants, their amplitude has the cubic ones in second order, which cancel much of the quartic term where stiff bonds swing. Here four-phonon scattering still gives much of the mean linewidth. Small errors in the fitted constants can spoil that cancellation, so the linewidth may be too high, and the conductivity too low.", "Resonances, which the three-phonon rates already count, are subtracted from the four-phonon ones, and a rate that then falls below zero is set to zero.", "The direction of the lowest principal value lies 3° from the normal to a and b.", "The mean conductivity may not be converged, since in the relaxation-time approximation it changes by 10% between a coarser mesh of phonons and this one.", "The conductivity would be 14% higher without four-phonon scattering, and unchanged in the relaxation-time approximation.", "Our own correction for the longest sound waves, which phono3py's mesh samples poorly, gives 12% of the conductivity.", "The grains' walls are taken to scatter every phonon. The conductivity in grains includes 0.50 W/(m K) of tunnelling, which was calculated again with the walls' scattering added to the modes' widths. The values by axis within one grain include tunnelling.", "Tunnelling isn't calculated again for the mean values without four-phonon scattering and with one isotope of each element, but is held at 0.50 W/(m K).", "By the fitted force constants, the lowest optical mode at Γ is 89 cm⁻¹, with 96% of its kinetic energy on O (26% on O4 and 25% on O3); and the lowest mode of the waves that double the cell, at q = (0, 0, 1/2), is 44 cm⁻¹, with 47% of its kinetic energy on O (10% on O6 and 10% on O5), 33% on V and 20% on P. A mode can be low because its atoms are heavy, so these shares needn't show which atom is held most loosely.", "A separate calculation of its harmonic spectrum, by frozen waves, found no imaginary mode at its own wavevectors.", "The remaining notes are on the crystal's structure and ground state.", "The crystal's relaxation began in space group I4/m with 27 atoms in the primitive cell, and didn't keep that symmetry.", "The magnetic order is undecided, since the lowest states are too close to rank with confidence.", "The gap depends on the order: in r²SCAN+U and on the same k-points, another state, with a net moment of 5.0 μB per formula unit, has a gap that is 0.21 eV narrower."]}, "run_times": {"this_property": ["Drawing of randomly displaced supercells: 10 s on 4 vCPUs (AMD EPYC).", "r²SCAN+U single point, 65 runs (spin-polarised): from 36 s (162 atoms, 1 k-point) to 19 min (270 atoms, 6 k-points) on 16 vCPUs, summing to 4.8 h.", "r²SCAN+U single point, with its SCF unconverged, 8 runs (spin-polarised): from 18 min (216 atoms, 2 k-points) to 4.1 h (270 atoms, 6 k-points) on 16 vCPUs, summing to 9.6 h.", "r²SCAN+U single point, 8 runs (spin-polarised): from 27 min (216 atoms, 2 k-points) to 2.2 h (270 atoms, 6 k-points) on 32 vCPUs, summing to 9.2 h.", "r²SCAN+U single point (270 atoms, 1 k-point, spin-polarised): 30 min on 16 vCPUs (AMD EPYC).", "PBEsol+U single point, 3 runs (54 atoms, spin-polarised): from 18 s (3×3×3 k-mesh) to 36 s (72 k-points) on 16 vCPUs (AMD EPYC), summing to 75 s.", "PBEsol+U search for the lowest filling of the orbitals (54 atoms, 8 k-points, spin-polarised, light settings): 5.6 min on 4 vCPUs (AMD EPYC).", "PBEsol+U relaxation (54 atoms, 3×3×3 k-mesh, spin-polarised, 9 steps): 58 s on 16 vCPUs (AMD EPYC).", "PBEsol+U single point with band energies, 2 runs (54 atoms, 72 k-points, spin-polarised): 20 s (bands at 5 k-points) and 39 s (bands at 46 k-points) on 16 vCPUs (AMD EPYC).", "PBEsol+U DFPT permittivity and Born charges with their ground state (54 atoms, 36 k-points, further k-points of its own for the field's response, spin-polarised): 3.6 min on 16 vCPUs (AMD EPYC).", "phono3py and our own script, phonon Boltzmann transport with three-phonon scattering and randomly sampled four-phonon processes, after a fit of force constants to given forces (27 atoms, 245 three-phonon q-points): 58 min on 16 vCPUs (AMD EPYC).", "Together these used 549 vCPU-hours."]}}